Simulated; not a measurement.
{"formula": "BiSnF5", "space_group": "Cm", "property": "band gap", "method": {"name": "HSE06, without phonons or spin–orbit coupling, but for the values that name the coupling", "program": "dft", "known_error": "In our tests on 56 compounds of Tl, Pb or Bi, HSE06 without spin–orbit coupling missed the measured gap by 0.5 eV on average, and was usually too wide."}, "notes": ["HSE06's band edges were sought on its k-mesh, at points where the ground state's bands lie at or near their edges, and where its own levels pointed to a narrower gap. So a place that symmetry doesn't fix is usually taken from those bands, and is only rough.", "The change that spin–orbit coupling makes to the gap is from HSE06 made self-consistent with it.", "In our tests on 16 gaps under 4 eV, HSE06 with the coupling was 0.2 eV narrower than measured on average, and it can be 1 eV narrower in an ionic crystal.", "Coordinates of k are in the reciprocal axes of the conventional cell."], "structure": {"cell": {"a": 7.909, "b": 3.826, "c": 7.828, "beta": 113.34}, "sites": [["Bi", "2a", 0, 0, 0], ["Sn", "2a", 0.3661, 0, 0.4793], ["F", "2a", 0.0601, 0, 0.3062], ["F", "2a", 0.2724, 0, 0.9838], ["F", "2a", 0.4879, 0, 0.7815], ["F", "2a", 0.6512, 0, 0.1352], ["F", "2a", 0.7818, 0, 0.5717]], "relaxed_in": "r²SCAN", "starting_structure": "a calculated one from the Alexandria database"}, "values": {"band_gap_eV": 4.4, "gap_type": "indirect", "valence_top_at": "near k = (1, 0.28, 0)", "conduction_bottom_at": "zone-boundary point k = (1, 0, 0)", "least_direct_gap_eV": 4.52, "least_direct_gap_at": "zone-boundary point k = (1, 0, 0)", "band_gap_with_spin_orbit_eV": 3.51, "least_direct_gap_with_spin_orbit_eV": 3.63}, "ground_state": {"method": "r²SCAN", "program": "dft", "energy_above_hull_meV_per_atom": 67, "band_gap_eV": 3.71, "band_gap_with_spin_orbit_eV": 2.82, "magnetic_order": "none"}, "run_times": {"this_property": ["HSE06 single point with band energies, 2 runs (7 atoms, bands at 4 k-points): 10 s (64 k-points) and 10 s (50 k-points) on 16 vCPUs (AMD EPYC).", "HSE06+SOC single point with band energies (7 atoms, 50 k-points, bands at 4 k-points): 62 s on 16 vCPUs (AMD EPYC).", "Together these used 22 vCPU-minutes."]}}